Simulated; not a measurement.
{"formula": "Cu4SnP10", "space_group": "R3m", "property": "Pockels effect", "method": {"name": "r²SCAN perturbation theory for χ⁽²⁾, the Raman tensors, the Born charges and the vibrations at Γ, in a clamped cell at 0 K and at low optical frequency", "program": "The DFT code, with our own scripts for combining those by Veithen, Gonze and Ghosez's formula", "known_error": "In our tests on three crystals whose gaps in r²SCAN are under 1.5 eV, CdSe's r was 0.9 times the measured one, GaAs's 1.4 times, and CuCl's had the wrong sign."}, "notes": ["r is in Voigt's notation, with x along a and z along c. Symmetry gives the entries that aren't listed, and all change sign in the inverted crystal.", "Each largest value is over all polarisations of the light and directions of the field. The field's sense, which isn't given, is the one that makes r positive, and its parts' signs follow that.", "A field E changes the refractive index n by −n³rE/2.", "Copper's filled 3d levels lie too high in r²SCAN, which often makes the gap far too narrow, so the electrons' response may be several times too large.", "The values leave out spin–orbit coupling."], "values": {"largest_r_pm_per_V": 2.96, "largest_n3r_pm_per_V": 163, "largest_n3r_over_the_permittivity_along_the_field_pm_per_V": 10.3, "of_the_largest_r": {"light_polarised": "at θ = 66° from z and φ = −30° from x", "field": "at θ = 52° from z and φ = −30° from x", "electrons_part_pm_per_V": 2.47, "ions_part_pm_per_V": 0.48, "clamped_permittivity_along_the_field": 15.9, "vibrations_that_give_most": [{"frequency_cm-1": 101, "part_pm_per_V": 0.42, "kinetic_energy": "47% on Cu and 47% on Sn"}]}, "r_pm_per_V": {"r13": -2.0, "r22": -1.57, "r51": -1.39, "r33": -0.82}, "electrons_parts_pm_per_V": {"r13": -0.81, "r22": -2.13, "r51": -0.88, "r33": -1.3}, "ions_parts_pm_per_V": {"r13": -1.19, "r22": 0.56, "r51": -0.51, "r33": 0.48}, "refractive_indices_for_light_polarised": {"across c": 3.83, "along c": 3.686}}, "structure": {"cell": {"a": 7.276, "c": 17.762}, "sites": [["Cu", "3a", 0, 0, 0], ["Cu", "9b", 0.1632, 0.8368, 0.2067], ["Sn", "3a", 0, 0, 0.4279], ["P", "3a", 0, 0, 0.873], ["P", "9b", 0.1631, 0.8369, 0.832], ["P", "9b", 0.1647, 0.8353, 0.7092], ["P", "9b", 0.1713, 0.8287, 0.3326]], "relaxed_in": "r²SCAN", "starting_structure": "a calculated one from the Materials Project"}, "ground_state": {"method": "r²SCAN", "program": "dft", "energy_above_hull_meV_per_atom": 0, "magnetic_order": "none"}, "notes_on_the_results": {"notes": ["The electrons' response keeps r²SCAN's own gap, which is about 0.6 eV on its k-mesh, though a mesh can miss the band edges. The cell is clamped, as above its acoustic resonances, so the part that a piezoelectric strain adds is left out.", "The product n³r is largest for about the same light and field as r.", "The ratio of n³r to the clamped permittivity along the field is largest for about the same light and field as r.", "The remaining notes are on the crystal's structure and ground state.", "At its size, the gap in r²SCAN is typically 20 to 40% too narrow, by our tests, and can be under half the real one."]}, "run_times": {"this_property": ["r²SCAN DFPT Raman tensors and χ⁽²⁾ with their ground state (15 atoms, 4×4×4 k-mesh, 8×8×8 k-mesh for the density and further k-points of its own for the field's response): 12 min on 16 vCPUs (AMD EPYC).", "r²SCAN DFPT Γ-point phonons, permittivity and Born charges with their ground state (15 atoms, 108 k-points, 6×6×6 k-mesh for the density and further k-points of its own for the field's response): 2.6 min on 16 vCPUs (AMD EPYC).", "Together these used 3.8 vCPU-hours."]}}